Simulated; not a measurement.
{"formula": "Rb2SrHgCl6", "space_group": "P2_1/c", "property": "Bader charges", "method": {"name": "r²SCAN+rVV10, with Bader's analysis of the density", "program": "our DFT code", "known_error": "In our tests on over 100 crystals, our DFT code's and VASP's mean charges of an element differed by 0.01 e in the median, and by about 0.3 e at most, in perchlorates, where our DFT code's match a calculation with all the electrons."}, "notes": ["A Bader charge is not an oxidation state: in a salt it's usually smaller, and in an alloy it also counts how the atoms share the space.", "Our own script averages the atoms' charges, and gives any maximum of the density on a bond between two like atoms of a non-metal or metalloid to those atoms.", "The values leave out spin–orbit coupling.", "The remaining notes are on the crystal's structure and ground state.", "The gap of a halide in r²SCAN+rVV10 is typically 25 to 35% too narrow, by our tests."], "values": {"mean_charges_e": {"Rb": 0.87, "Sr": 1.61, "Hg": 0.99, "Cl": -0.72}, "mean_basin_volumes_Å3": {"Rb": 28.3, "Sr": 18.3, "Hg": 19.5, "Cl": 34.4}}, "structure": {"cell": {"a": 7.348, "b": 7.744, "c": 12.865, "beta": 124.22}, "sites": [["Rb", "4e", 0.2753, 0.0719, 0.7515], ["Sr", "2a", 0, 0, 0], ["Hg", "2d", 0.5, 0, 0.5], ["Cl", "4e", 0.171, 0.0175, 0.2603], ["Cl", "4e", 0.2459, 0.6904, 0.0443], ["Cl", "4e", 0.3608, 0.2052, 0.046]], "relaxed_in": "r²SCAN+rVV10", "starting_structure": "a calculated one from the Alexandria database"}, "ground_state": {"method": "r²SCAN+rVV10", "program": "our DFT code", "energy_above_hull_meV_per_atom": 42, "magnetic_order": "none"}, "run_times": {"this_property": ["Our DFT code, r²SCAN+rVV10 single point with Bader charges (20 atoms, 72 k-points): 9 s on 16 vCPUs (AMD EPYC)."]}}